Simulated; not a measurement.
{"formula": "K2RhBr5", "space_group": "Cmcm", "property": "refractive index and optical absorption", "method": {"name": "r²SCAN+rVV10 by independent particles, moved to HSE06's gap, without excitons, local fields, phonons or spin–orbit coupling", "program": "dft", "known_error": "In our tests on 54 crystals with direct gaps over 1.2 eV, it missed the refractive index measured below the gap by 3% on average, while Abbe numbers were about a quarter too high, and absorption near the edge was often only half the measured."}, "notes": ["The onsets share the error of HSE06's gap. In our tests on 13 compounds of Ru, Rh or Os without moments, to which it gave under 2.3 eV, HSE06's gap was always wider than the measured one, by 0.35 eV on average."], "caution": "Some of these results are doubtful; see the notes after them.", "values": {"refractive_index_at_long_wavelengths": 2.09, "electronic_permittivity": 4.37, "refractive_index_at_589_nm": 2.48, "refractive_index_at_589_nm_by_polarisation": {"along a": 2.14, "along b": 2.17, "along c": 3.02}, "birefringence_at_long_wavelengths": 0.303, "birefringence_at_589_nm": 0.876, "abbe_number": null, "onset_of_direct_absorption_at_1_per_μm_eV": 2.23, "onset_above_band_gap_eV": 0.31, "onset_of_direct_absorption_at_10_per_μm_eV": 2.37, "direct_absorption_at_589_nm_per_μm": 0.48, "efficiency_of_an_ideal_solar_cell_0.5_μm_thick_by_direct_absorption_percent": 16.7}, "structure": {"cell": {"a": 11.245, "b": 9.518, "c": 9.4}, "sites": [["K", "8g", 0.2419, 0.2441, 0.25], ["Rh", "4a", 0, 0, 0], ["Br", "4c", 0, 0.9116, 0.25], ["Br", "8e", 0.2231, 0, 0], ["Br", "8f", 0, 0.259, 0.049]], "relaxed_in": "r²SCAN+rVV10", "starting_structure": "a calculated one, made by putting other elements into a structure from the Materials Project or the Crystallography Open Database and relaxing it with the learned potential PET-OMat"}, "ground_state": {"method": "r²SCAN+rVV10", "program": "dft", "energy_above_hull_meV_per_atom": 37, "magnetic_order": "none"}, "notes_on_the_results": {"notes": ["Every transition is moved up by 0.94 eV, which makes the least direct gap 1.96 eV, as in HSE06. The band gap in HSE06 is 1.92 eV, and without phonons nothing is absorbed between the two.", "The transition across r²SCAN+rVV10's least direct gap, at Γ, is forbidden or nearly so: its Kane energy 2|p|²/m is under 0.01 eV. The first transition at that point whose mean Kane energy is 1 eV or more lies 0.43 eV higher.", "Some polarisation reaches 1 per μm at 2.09 eV, and at 2.31 eV all of them do, a spread of 0.23 eV. By axis, it is first reached at 2.23 eV along a, 2.09 eV along b and 2.31 eV along c.", "Up to 9 eV, the mean ε₂, smoothed by 0.1 eV, has 5 peaks, of which the lowest in energy and the most prominent are 4.9 at 2.5 eV, 3.7 at 3.4 eV, 4.5 at 4.2 eV and 3.0 at 5.3 eV.", "Light of 589 nm lies above the direct gap, so the index there is the real part of a complex one, which we haven't tested and which can change fast with the wavelength. The mean index doesn't rise from 656 nm to 486, where it is 2.33 and 1.47, so it has no Abbe number.", "Sunlight (AM1.5G) offers 16.5 mA/cm² above the band gap of 1.92 eV, of which a film 500 nm thick on a mirror, with no reflection at its front, absorbs 11.3. With only the radiative loss of a perfect absorber with that gap, a film's efficiency would be 16.7%.", "Spin–orbit coupling, which is left out, narrows the band gap by 0.08 eV, and may move the onsets by as much.", "The remaining notes are on the crystal's structure and ground state.", "In our tests on compounds of Rh, Ir, Pd, Pt or Au with oxygen or a halogen, so narrow a gap in r²SCAN+rVV10 was typically 45 to 65% narrower than HSE06's, which may itself be too wide."]}, "run_times": {"this_property": ["HSE06 single point with band energies (16 atoms, 32 k-points, bands at 2 k-points): 30 s on 32 vCPUs (AMD EPYC).", "r²SCAN+rVV10 single point with independent-particle optics (16 atoms, 72 k-points, 36-point k-mesh for the optics, 168 bands, k·p interpolation between the k-points): 3.2 min on 4 vCPUs (Intel Xeon).", "r²SCAN+rVV10 single point with independent-particle optics (16 atoms, 72 k-points, 1 k-point for the optics, 36 empty bands): 15 s on 16 vCPUs (Intel Xeon).", "Together these used 33 vCPU-minutes."]}}